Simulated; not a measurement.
{"what": "The passage of one H₂O molecule from the gas through monolayer 1H-WS₂ with two S vacancies, one in each face and as close as they can be.", "series": ["Gases through monolayer 1H-WS₂ with two S vacancies, one in each face and as close as they can be (the gas changes)", "H₂O through openings in monolayer 1H-WS₂ (the opening changes)", "H₂O through sheets with two chalcogen vacancies, one in each face and as close as they can be (the sheet changes)"], "method": "Plane-wave PAW DFT in VASP 6.6.1, with Gaussian smearing of 0.01 eV, and a correction of the energy for the cell's dipole. Structures, and every value that names no other method, are from r²SCAN+rVV10 on Γ alone, at its own lattice constant. Structures, paths and vibrations are on quicker settings (450 eV, coarser grids and softer datasets), and the values under energies are single points at 500 eV. At each minimum and top the next lower total moment was tried too. So was the next higher, if the free guest and the empty sheet have that much, if moments were opposed, or if the gap for turning a spin was under 1.2 eV. Where a low-lying state had two or more unpaired electrons on separate atoms, one start with those opposed was tried as well. The values of HSE06+D3(BJ), rev-vdW-DF2, RPBE+D3(0) are single points at those structures, from r²SCAN+rVV10's lowest spin state and any of another total within 0.4 eV, and not their own minima or saddles. D3 is added by the library dftd3, with no three-body term. Each value under energies includes the change that r²SCAN+rVV10 gave on a shifted 2×2 k-mesh. The periodic cell is neutral, with one guest, and the sheet free-standing, with no substrate or field. Spin is collinear, with no spin–orbit coupling. Energies are static, with no zero-point or thermal terms, except where they say so.", "search": "The learned potential PET-MAD-S 1.6 proposed the structures. It relaxed the gas from 36 random places and turns within the sheet, each at a fixed height and within 2.0 Å of the defect's middle, and from ten above it. From 4 of the lowest of those in which the gas and the sheet stayed whole, it pulled the gas out to both sides, which gave no whole way through. For its well, r²SCAN+rVV10 also relaxed the gas from just over that middle, in two turns. Minima were relaxed in r²SCAN+rVV10 with every atom free and the cell fixed. No way was tried on which the gas comes out in pieces or changes atoms with the sheet, and reactions weren't searched for, so a lower route or minimum may exist.", "lab_check": "This kind missed four of its five marks against measurements, in r²SCAN+rVV10, one of them only for want of two rates. The barriers out of bilayer silica's cage for Ar, Kr and Xe are 1% under, 11% over and 22% over those that we infer from release temperatures on Ru (Zhong et al., Adv. Funct. Mater. 29, 1806583), so their rise from Ar to Xe is 57% too steep. Ten wells on graphene are 19% deeper in all than values scaled from graphite's, and neon's twice as deep. Three wells' heights are within 4%. Of twelve measured limits on rates through perfect sheets, ten are met, and for two we have no rate. We found no measured barrier for a known vacancy, boundary or hole, so those are unchecked.", "known_errors": "The search can miss a lower path or minimum. Eight random cases were searched again, harder and from another seed: seven gave the same within 2 meV, and one a top 16% higher. In cells 1.8 times as large, three cases on graphene and h-BN had tops and wells within 7%. The other functionals are at the main one's lattice constant, so part of their spread is strain. In graphene and h-BN, RPBE gains about 0.8 eV for each Å by which the sheet's bonds lengthen in all, which can be most of a low barrier, and rev-vdW-DF2 a third of that. On the chalcogenides that turns the relaxations' noise into up to 0.01 eV, or all of helium's well. ", "definitions": "Energies count from the free, relaxed gas and the empty sheet, unless they say otherwise. The path runs from above the sheet to below it. A height is that of the gas's centre of mass over the sheet's middle plane, as that lies about the opening. A well is a minimum in which the gas is whole, and none of its atoms lies within 1.2 times their covalent radii's sum of one of the sheet's. A minimum that fails that test counts as bonded, but for a noble gas's. The energy that is simply called the well's is that of the lowest before the path's first hump, or where the faces are alike, of any deeper one after its last, whose mirror image would come first. One within the opening is any between the first and last humps, and can lie outside the sheet. The contacts are the shortest, and the tightest for the atoms' covalent radii, and needn't be whole shells. An element's widening is the mean move, away from the gas and within the sheet's plane, of its atom that is nearest to the gas and any up to 0.3 Å further. A tilt is the angle of the line from its O to the mean of its H from the upward normal.", "empty_sheet": {"cell": "W27S52", "lattice_constant_A": 3.175, "faces_are_alike": true, "widest_straight_channel_radius_to_the_nuclei_A": 1.74, "cell_moment_muB": 0, "gap_between_the_cells_levels_at_Γ_eV": {"r²SCAN+rVV10": 1.37, "HSE06+D3(BJ)": 1.82}, "about": "It was relaxed from the lowest form that an earlier search, in our DFT code, had found from starts near the plain cut. One whose atoms have hopped to other sites could be lower.", "largest_move_as_the_opening_relaxed_A": 0.2}, "free_gas": {"bonds_A": ["O–H 0.964", "O–H 0.964"], "moment_muB": 0}, "outcome": "There is no barrier to give, as the learned potential found no way on which the gas came through whole and left the sheet's atoms in their places. DFT didn't test that. The search met a minimum in which the gas has broken, 1.33 eV under the free gas in r²SCAN+rVV10, which includes any change in the sheet's own form. The barrier to that wasn't calculated.", "energies": {"well_over_the_free_gas_eV": {"r²SCAN+rVV10": -0.229, "HSE06+D3(BJ)": -0.238, "rev-vdW-DF2": -0.204, "RPBE+D3(0)": -0.273}, "bonded_minimum_over_the_free_gas_eV": {"r²SCAN+rVV10": -1.33, "HSE06+D3(BJ)": -1.38, "rev-vdW-DF2": -1.18, "RPBE+D3(0)": -0.86}}, "agreement": {"well_over_the_free_gas": "The 4 functionals span 0.069 eV (30% of r²SCAN+rVV10's value), and agree on the sign."}, "well": {"height_A": 3.62, "from_the_axis_A": 0.13, "tilt_degrees": 111, "own_bonds_A": ["O–H 0.966", "O–H 0.969"], "closest_contacts_A": ["H to W 3.12", "H to W 3.20", "H to W 3.21"], "bader_charge_e": -0.04, "largest_move_of_a_sheet_atom_A": 0.01, "cell_moment_muB": 0, "gap_between_the_cells_levels_at_Γ_eV": {"r²SCAN+rVV10": 1.35, "HSE06+D3(BJ)": 1.8}}, "bonded_minimum": {"height_A": 1.17, "from_the_axis_A": 0.03, "tilt_degrees": 166, "own_bonds_A": ["O–H 0.970", "O–H 2.254"], "closest_contacts_A": ["O to W 2.14", "O to W 2.14", "H to W 1.82", "O to W 2.18", "H to W 2.15"], "bader_charge_e": -0.96, "largest_move_of_a_sheet_atom_A": 0.22, "cell_moment_muB": 0, "gap_between_the_cells_levels_at_Γ_eV": {"r²SCAN+rVV10": 0.82, "HSE06+D3(BJ)": 1.24}}, "structures": {"about": "Cartesian positions in Å, from r²SCAN+rVV10, of the guest and then of 24 of the sheet's atoms about its way.", "cell": [[14.286, 8.248, 0.0], [-14.286, 8.248, 0.0], [0.0, 0.0, 17.0]], "empty": ["W 3.12 -1.80 0.00", "W 1.42 0.82 0.00", "S 3.06 0.02 1.55", "S 3.06 0.02 -1.55", "W 4.72 0.92 0.00", "W -1.42 0.82 0.00", "W -3.15 3.63 0.00", "S -1.54 2.64 1.55", "S -1.54 2.64 -1.55", "W 0.00 3.61 0.00", "S 1.54 2.64 1.55", "S 1.54 2.64 -1.55", "W 3.15 3.63 0.00", "W -1.56 -4.54 0.00", "W -3.12 -1.80 0.00", "S -1.51 -2.66 1.55", "S -1.51 -2.66 -1.55", "W 1.56 -4.54 0.00", "W 0.00 -1.64 0.00", "S 1.51 -2.66 1.55", "S 1.51 -2.66 -1.55", "W -4.72 0.92 0.00", "S -3.06 0.02 1.55", "S -3.06 0.02 -1.55"], "well": ["O -0.18 -0.07 3.64", "H 0.44 0.47 4.15", "H 0.08 0.06 2.72", "W 3.12 -1.80 0.00", "W 1.42 0.82 0.00", "S 3.06 0.02 1.55", "S 3.06 0.01 -1.55", "W 4.72 0.92 0.00", "W -1.42 0.82 0.00", "W -3.15 3.63 0.00", "S -1.55 2.64 1.55", "S -1.54 2.64 -1.56", "W 0.00 3.61 0.00", "S 1.54 2.64 1.55", "S 1.54 2.64 -1.55", "W 3.15 3.63 0.00", "W -1.56 -4.54 0.00", "W -3.12 -1.80 0.00", "S -1.51 -2.66 1.56", "S -1.51 -2.66 -1.55", "W 1.56 -4.54 0.00", "W 0.00 -1.64 0.00", "S 1.51 -2.66 1.56", "S 1.51 -2.66 -1.55", "W -4.72 0.92 0.00", "S -3.06 0.02 1.56", "S -3.06 0.02 -1.56"], "bonded_minimum": ["O 0.01 0.01 1.25", "H -0.02 -0.02 2.22", "H 0.32 0.16 -0.97", "W 3.15 -1.78 0.01", "W 1.60 0.91 0.08", "S 3.18 -0.01 1.61", "S 3.13 0.04 -1.54", "W 4.75 0.92 0.03", "W -1.56 0.75 0.00", "W -3.15 3.63 0.00", "S -1.56 2.67 1.55", "S -1.55 2.62 -1.53", "W 0.03 3.62 0.01", "S 1.58 2.75 1.61", "S 1.60 2.68 -1.54", "W 3.17 3.65 0.03", "W -1.58 -4.55 -0.01", "W -3.18 -1.83 0.02", "S -1.57 -2.72 1.58", "S -1.60 -2.68 -1.59", "W 1.57 -4.54 0.00", "W -0.13 -1.71 -0.01", "S 1.53 -2.68 1.54", "S 1.50 -2.65 -1.53", "W -4.73 0.91 -0.01", "S -3.15 0.01 1.58", "S -3.13 -0.04 -1.58"]}, "run_times": ["r²SCAN+rVV10 relaxations of the perfect sheet's unit in VASP, at eight lattice constants (3 atoms): 508 s on 32 vCPUs (AMD EPYC).", "r²SCAN+rVV10 relaxation in VASP, with any trials of other spin states, 6 runs (79 to 82 atoms): 313 to 4,164 s each on 32 vCPUs (AMD EPYC, Intel Xeon).", "r²SCAN+rVV10 relaxation in VASP, with any trials of other spin states (3 atoms): 185 s on 8 vCPUs (AMD EPYC).", "a search for resting places and paths, by the learned potential PET-MAD-S 1.6 (82 atoms): 1,061 s on 8 vCPUs (AMD EPYC).", "single points in VASP, with any trials of other spin states, by r²SCAN+rVV10, rev-vdW-DF2, RPBE+D3(0), 3 runs (79 to 82 atoms): 3,102 to 8,364 s each on 16 vCPUs (AMD EPYC).", "single points in VASP, with any trials of other spin states, by r²SCAN+rVV10, HSE06+D3(BJ), 3 runs (79 to 82 atoms): 2,328 to 3,238 s each on 32 vCPUs (AMD EPYC).", "the guest's vibrations by finite differences, in r²SCAN+rVV10, in VASP (3 atoms): 719 s on 8 vCPUs (AMD EPYC).", "single points in VASP, with any trials of other spin states, by r²SCAN+rVV10, rev-vdW-DF2, RPBE+D3(0) (3 atoms): 243 s on 8 vCPUs (AMD EPYC).", "single points in VASP, with any trials of other spin states, by r²SCAN+rVV10, HSE06+D3(BJ) (3 atoms): 220 s on 8 vCPUs (AMD EPYC).", "single points in VASP, with any trials of other spin states, by r²SCAN+rVV10 (3 atoms): 125 s on 8 vCPUs (AMD EPYC)."]}